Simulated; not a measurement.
{"material": "amorphous SiO₂/largely crystalline HfO₂ with an oxide layer of 50% Ce and 50% Zr", "family": "dipole layers between amorphous silica and largely crystalline hafnia", "design": {"dopant": "Ce", "codopant": "Zr", "share": 50}, "added_cations_1e14_per_cm2": {"Ce": 3.63, "Zr": 3.63}, "method": "Learned potentials made this structure. NEP89 quenched the two films, and PET-MAD relaxed them, and then, with every mass set to 25 u, melted the middle of the stack at 5000 K, held it at 3200 K for 4.5 ps, cooled it to 1400 K in 9 ps and then to 100 K, and relaxed it. r²SCAN at 500 eV (PAW, Γ point, dipole correction) then relaxed it for up to 12 steps, towards 0.12 eV/Å. Atoms tagged 0 stayed where the potentials put them, and those tagged 2 moved as one body. The undoped stacks' and crystalline oxides' values were calculated beforehand in the DFT code, with the same PAW files. A threshold shift is the vacuum step of a blank, which is the same stack with a layer of HfO₂, less this stack's.", "check_against_measurements": "This method missed its check: for six elements, differences between mean shifts were 0.32 V off, where 0.25 was allowed and predicting no change gives 0.44. That supports a large change's direction, and not its size. The other quantities are unchecked. No measured shift was compared for Ce. No measured shift was compared for Zr.", "limits": "There is no silicon channel, gate metal or fixed charge, and the layer was put at the interface by hand. The potentials have no explicit long-range electrostatics. PET-MAD's energies favour large dipoles more than r²SCAN's do, so it probably exaggerates differences between layers. The slab's free faces can set its gap. The melt's height is fixed by an assumed volume for each oxide, which the added thickness mostly repeats.", "note": "This is one small glass. Its step scatters from glass to glass by 0.6 to 1.2 V, depending on the layer, so only the mean of many is a prediction. A state's shares are as the DFT code divides it among the atoms, and another division would give other shares.", "zero_of_the_shifts": "The blank only adds HfO₂ to HfO₂, which should shift nothing, yet its vacuum step lies 0.26 ± 0.05 V from that of the stack with no layer, for an unknown cause. So the zero of these shifts is unsure by about that much, and those from the blank were mostly more negative than the measured ones.", "threshold_shift_of_all_cells_V": {"mean": -0.404, "standard_error": 0.06, "cells": 124, "mean_from_the_stack_with_no_layer": -0.144}, "left_out_of_the_mean_because": "the gap was under 0.2 eV", "r2SCAN": {"vacuum_step_hafnia_less_silica_eV": 0.324, "slab_gap_eV": 0.059, "highest_filled_state_shares": {"O": 0.96, "Si": 0.0, "Hf": 0.04, "Ce": 0.0, "Zr": 0.0}, "lowest_empty_state_shares": {"O": 0.05, "Si": 0.0, "Hf": 0.0, "Ce": 0.95, "Zr": 0.0}, "threshold_shift_V": -1.675, "largest_force_left_eV_per_angstrom": 0.875, "dopants": {"Ce": {"effective_coordination_number": 4.48, "oxygen_bond_angstrom": 2.171, "share_of_its_oxygens_on_Si": 0.27, "share_of_its_oxygens_on_Hf": 0.53}, "Zr": {"effective_coordination_number": 5.63, "oxygen_bond_angstrom": 2.102, "share_of_its_oxygens_on_Si": 0.35, "share_of_its_oxygens_on_Hf": 0.5}}, "Si_O_Si_bridges": 41, "oxygens_on_one_Si": 14, "O_O_bonds": 0}, "structure_from_the_learned_potentials": {"cell_angstrom": [10.5, 10.5, 29.0], "elements": "O O O O Si O O Si O Si O Si O O O O O Si Si O O Si Si Si O Si O O O Si O O O Si Si O O O Si O Si O O Si O Si O O Si O O O O O Si O O O O O O Si O Si Si O O O Si O O Si O O Hf O O O O O Hf O Hf Hf O O O Hf Hf O Hf Hf O O Hf Hf O O O O O O O O O Hf O O Hf Hf O O O O O O O Hf O O O Hf Hf Hf O Hf Hf O O O Hf O O O Hf O O O Hf O Hf O Hf O Ce O Zr O O O Ce O O O Ce Zr O O O O Zr O O Zr O O O Ce", "tags": "111010101100111010101010011111110101000001110000000000011001110011110001112212122212112122222111111122121221212212112121112111222212211221112122111111111111111111111111", "positions_angstrom": [[7.546, 5.7, 19.966], [7.838, 8.24, 9.662], [1.101, 5.186, 13.312], [5.884, 2.443, 5.428], [10.094, 4.624, 13.379], [0.564, 1.267, 5.343], [5.373, 2.689, 11.027], [8.22, 1.629, 8.228], [8.685, 5.888, 9.353], [2.169, 5.665, 10.089], [4.979, 0.571, 7.193], [3.121, 4.092, 7.611], [5.276, 8.93, 11.825], [1.022, 9.544, 9.71], [0.842, 0.531, 12.028], [8.508, 2.124, 5.188], [9.304, 10.122, 10.668], [9.2, 8.319, 5.805], [1.905, 8.544, 8.86], [8.0, 7.351, 5.199], [5.531, 0.559, 9.882], [5.835, 0.018, 8.446], [8.727, 8.635, 10.985], [1.862, 1.843, 8.705], [3.276, 1.653, 5.559], [4.638, 7.975, 8.825], [7.777, 2.054, 9.821], [3.19, 4.855, 9.042], [0.647, 5.086, 10.208], [5.31, 4.732, 16.342], [9.264, 4.941, 11.938], [1.821, 7.088, 9.476], [7.012, 6.582, 7.476], [9.765, 5.827, 10.679], [3.934, 6.487, 6.098], [3.435, 9.021, 9.128], [9.583, 1.3, 7.425], [5.411, 6.386, 5.403], [4.66, 1.943, 6.378], [0.157, 7.94, 5.156], [6.974, 6.236, 5.875], [9.234, 0.019, 14.318], [3.046, 1.968, 9.841], [6.507, 1.508, 10.76], [1.915, 0.639, 7.614], [9.534, 1.0, 5.821], [1.792, 3.168, 7.743], [2.84, 7.321, 5.238], [8.152, 7.243, 8.436], [7.395, 0.229, 8.04], [2.162, 9.77, 5.353], [4.149, 7.168, 7.539], [7.429, 4.682, 5.557], [3.195, 5.057, 6.323], [1.643, 8.293, 5.736], [1.942, 2.256, 14.945], [5.099, 6.909, 9.92], [9.048, 9.944, 5.554], [7.467, 2.858, 7.47], [9.233, 5.28, 14.613], [3.805, 0.816, 12.245], [6.478, 9.668, 12.592], [4.41, 3.12, 7.467], [1.981, 0.748, 5.968], [3.723, 2.158, 11.362], [0.515, 1.561, 9.612], [5.809, 8.924, 8.313], [3.088, 3.284, 12.277], [7.337, 3.072, 5.862], [9.196, 7.953, 7.408], [1.437, 8.235, 7.332], [0.324, 0.224, 10.56], [5.754, 8.482, 17.906], [0.442, 8.674, 20.025], [2.22, 0.574, 23.416], [0.467, 6.973, 23.84], [3.04, 8.298, 13.378], [2.223, 9.821, 21.832], [7.278, 3.213, 20.006], [5.721, 9.828, 21.828], [9.219, 0.576, 23.414], [5.72, 7.301, 22.029], [9.446, 10.231, 19.776], [5.72, 0.578, 23.413], [5.268, 6.324, 19.25], [6.818, 0.564, 16.922], [5.72, 2.051, 22.023], [3.612, 10.139, 13.836], [7.471, 8.415, 22.312], [7.471, 4.533, 23.785], [5.72, 5.828, 23.417], [0.472, 3.161, 22.314], [3.971, 4.532, 23.789], [0.423, 3.422, 20.208], [8.782, 0.068, 16.25], [7.527, 2.449, 17.858], [3.965, 8.249, 16.115], [10.473, 6.149, 19.202], [1.649, 9.517, 17.684], [5.918, 3.824, 17.674], [0.47, 4.531, 23.785], [9.221, 7.296, 22.019], [0.757, 0.806, 19.936], [7.473, 6.975, 23.839], [7.796, 8.758, 20.173], [7.471, 3.165, 22.311], [2.22, 7.294, 22.026], [7.591, 8.711, 15.709], [3.969, 8.413, 22.316], [9.345, 4.72, 19.722], [7.47, 9.783, 23.787], [0.469, 9.78, 23.783], [8.5, 6.905, 17.682], [2.22, 2.044, 22.024], [3.601, 8.395, 19.876], [3.132, 0.85, 18.742], [3.968, 6.974, 23.844], [7.08, 7.389, 19.011], [9.221, 2.047, 22.025], [10.406, 7.427, 15.958], [3.936, 3.344, 20.116], [2.087, 2.456, 19.548], [3.97, 3.164, 22.314], [3.96, 7.37, 18.042], [4.596, 3.739, 15.275], [2.191, 9.78, 19.627], [2.22, 5.824, 23.418], [5.72, 4.579, 21.83], [3.969, 1.724, 23.84], [3.971, 9.782, 23.789], [5.685, 4.43, 19.733], [7.469, 1.725, 23.838], [9.218, 9.824, 21.829], [4.162, 5.653, 16.998], [5.701, 9.555, 16.204], [9.221, 4.573, 21.828], [0.47, 1.722, 23.843], [9.428, 9.432, 17.881], [0.141, 7.715, 17.996], [9.035, 3.889, 17.917], [9.22, 5.827, 23.412], [1.69, 2.647, 17.64], [0.471, 8.41, 22.311], [2.222, 4.573, 21.833], [4.458, 6.968, 12.454], [6.583, 5.674, 15.854], [8.311, 6.78, 15.722], [8.543, 2.184, 16.159], [0.186, 0.988, 16.256], [6.9, 0.686, 12.071], [0.028, 3.377, 16.273], [8.524, 1.189, 18.934], [10.155, 3.016, 13.766], [7.811, 8.736, 12.322], [2.116, 7.005, 15.329], [2.237, 0.746, 16.686], [2.002, 7.002, 17.58], [5.802, 9.786, 14.079], [9.815, 7.417, 11.121], [6.188, 5.419, 11.836], [2.818, 3.957, 14.218], [1.808, 10.207, 14.691], [3.646, 5.915, 14.156], [0.363, 1.013, 13.951], [4.094, 0.364, 15.748], [3.055, 5.822, 11.386], [1.576, 4.802, 15.773], [6.067, 4.897, 10.052]]}, "structure_after_r2SCAN": {"cell_angstrom": [10.5, 10.5, 29.0], "elements": "O O O O Si O O Si O Si O Si O O O O O Si Si O O Si Si Si O Si O O O Si O O O Si Si O O O Si O Si O O Si O Si O O Si O O O O O Si O O O O O O Si O Si Si O O O Si O O Si O O Hf O O O O O Hf O Hf Hf O O O Hf Hf O Hf Hf O O Hf Hf O O O O O O O O O Hf O O Hf Hf O O O O O O O Hf O O O Hf Hf Hf O Hf Hf O O O Hf O O O Hf O O O Hf O Hf O Hf O Ce O Zr O O O Ce O O O Ce Zr O O O O Zr O O Zr O O O Ce", "tags": "111010101100111010101010011111110101000001110000000000011001110011110001112212122212112122222111111122121221212212112121112111222212211221112122111111111111111111111111", "positions_angstrom": [[7.263, 6.081, 19.679], [7.844, 8.219, 9.679], [0.783, 5.364, 12.914], [5.884, 2.443, 5.428], [9.801, 4.802, 13.18], [0.564, 1.267, 5.343], [5.441, 2.817, 11.015], [8.22, 1.629, 8.228], [8.752, 5.91, 9.28], [2.094, 5.639, 10.048], [4.979, 0.571, 7.193], [3.121, 4.092, 7.611], [5.401, 8.972, 11.362], [1.07, 9.54, 9.711], [0.881, 0.577, 12.008], [8.508, 2.124, 5.188], [9.34, 10.098, 10.685], [9.2, 8.319, 5.805], [1.863, 8.436, 8.892], [8.0, 7.351, 5.199], [5.507, 0.69, 9.821], [5.835, 0.018, 8.446], [8.718, 8.634, 11.007], [1.862, 1.843, 8.705], [3.276, 1.653, 5.559], [4.705, 7.854, 8.871], [7.819, 2.073, 9.822], [3.122, 4.888, 9.009], [0.614, 4.952, 10.289], [5.062, 5.16, 16.025], [8.903, 4.954, 11.706], [1.474, 6.97, 9.384], [7.012, 6.582, 7.476], [9.789, 5.844, 10.616], [3.934, 6.487, 6.098], [3.408, 8.706, 9.356], [9.583, 1.3, 7.425], [5.411, 6.386, 5.403], [4.66, 1.943, 6.378], [0.157, 7.94, 5.156], [6.974, 6.236, 5.875], [9.009, 0.334, 14.159], [3.088, 2.002, 9.775], [6.507, 1.571, 10.718], [1.915, 0.639, 7.614], [9.534, 1.0, 5.821], [1.792, 3.168, 7.743], [2.84, 7.321, 5.238], [8.152, 7.243, 8.436], [7.395, 0.229, 8.04], [2.162, 9.77, 5.353], [4.149, 7.168, 7.539], [7.429, 4.682, 5.557], [3.195, 5.057, 6.323], [1.643, 8.293, 5.736], [1.816, 2.499, 14.644], [5.344, 6.705, 9.816], [9.048, 9.944, 5.554], [7.467, 2.858, 7.47], [8.984, 5.563, 14.361], [3.815, 1.008, 12.192], [6.381, 9.697, 12.4], [4.41, 3.12, 7.467], [1.981, 0.748, 5.968], [3.73, 2.308, 11.274], [0.525, 1.55, 9.61], [5.768, 8.93, 8.372], [3.064, 3.516, 12.043], [7.337, 3.072, 5.862], [9.196, 7.953, 7.408], [1.437, 8.235, 7.332], [0.355, 0.211, 10.553], [5.486, 8.871, 17.614], [0.188, 9.076, 19.727], [1.971, 0.975, 23.103], [0.219, 7.374, 23.527], [2.753, 8.627, 13.047], [1.974, 10.222, 21.519], [7.035, 3.568, 19.65], [5.472, 10.229, 21.515], [8.97, 0.976, 23.101], [5.472, 7.702, 21.716], [9.219, 10.627, 19.482], [5.471, 0.979, 23.1], [4.982, 6.705, 18.912], [6.535, 0.963, 16.61], [5.471, 2.452, 21.71], [3.295, 10.397, 13.776], [7.222, 8.816, 21.999], [7.222, 4.934, 23.472], [5.471, 6.228, 23.104], [0.223, 3.562, 22.001], [3.722, 4.933, 23.476], [0.157, 3.824, 19.878], [8.533, 0.479, 16.099], [7.242, 2.854, 17.553], [3.695, 8.682, 15.72], [10.209, 6.528, 18.944], [1.459, 9.872, 17.434], [5.659, 4.272, 17.351], [0.221, 4.932, 23.472], [8.972, 7.697, 21.706], [0.498, 1.207, 19.626], [7.224, 7.376, 23.526], [7.548, 9.147, 19.844], [7.222, 3.566, 21.998], [1.971, 7.694, 21.713], [7.389, 9.112, 15.494], [3.72, 8.814, 22.003], [9.068, 5.101, 19.435], [7.222, 10.184, 23.474], [0.22, 10.181, 23.47], [8.225, 7.261, 17.39], [1.971, 2.445, 21.712], [3.353, 8.777, 19.563], [2.901, 1.252, 18.511], [3.719, 7.374, 23.531], [6.817, 7.764, 18.719], [8.972, 2.448, 21.712], [10.138, 7.74, 15.691], [3.698, 3.752, 19.805], [1.846, 2.878, 19.282], [3.721, 3.565, 22.001], [3.699, 7.793, 17.742], [4.378, 4.126, 14.968], [1.958, 10.184, 19.371], [1.971, 6.225, 23.105], [5.471, 4.98, 21.517], [3.721, 2.125, 23.527], [3.723, 10.183, 23.476], [5.437, 4.834, 19.437], [7.22, 2.126, 23.525], [8.969, 10.225, 21.516], [3.897, 6.103, 16.622], [5.504, 9.896, 15.924], [8.972, 4.974, 21.515], [0.221, 2.123, 23.53], [9.217, 9.763, 17.611], [-0.095, 8.075, 17.746], [8.742, 4.31, 17.606], [8.971, 6.228, 23.098], [1.49, 3.052, 17.363], [0.222, 8.811, 21.998], [1.974, 4.974, 21.52], [4.269, 7.354, 12.381], [6.32, 6.101, 15.509], [8.085, 7.171, 15.433], [8.27, 2.596, 15.857], [-0.042, 1.4, 16.04], [6.87, 0.731, 12.023], [-0.258, 3.711, 16.074], [8.383, 1.523, 18.406], [9.892, 3.226, 13.607], [7.763, 8.773, 12.322], [1.821, 7.319, 15.076], [2.045, 1.13, 16.489], [1.749, 7.357, 17.287], [5.47, 9.684, 13.764], [9.79, 7.401, 11.167], [6.11, 5.75, 12.289], [2.601, 4.24, 13.951], [1.533, 10.425, 14.652], [3.317, 6.233, 13.916], [0.154, 1.255, 13.811], [3.908, 0.753, 15.537], [3.054, 6.047, 11.24], [1.308, 5.123, 15.41], [6.457, 5.006, 10.627]]}, "run_times": ["melt and quench of 2 cells with the learned potential PET-MAD, 64 runs (168 atoms): 3,961 to 6,236 s each on 4 vCPUs (AMD EPYC, Intel Xeon).", "r²SCAN relaxation, 126 runs (168 atoms): 419 to 7,261 s each on 16 vCPUs (AMD EPYC, Intel Xeon).", "HSE06 single point, 4 runs (168 atoms): 572 to 2,660 s each on 16 vCPUs (AMD EPYC, Intel Xeon).", "r²SCAN relaxation, with no result as it passed its time limit: 21,604 s on 16 vCPUs (AMD EPYC)."]}